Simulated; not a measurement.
{"title": "SiHCl(g) → SiHCl*, at a bare Si atom on otherwise H-covered 4H-SiC(11-20)", "sort": "addition to dangling bonds", "process": "epitaxy on 4H-SiC from the vapour, or its doping, pretreatment or contamination", "equation": "SiHCl(g) → SiHCl*", "surface": "H-covered 4H-SiC(11-20): the unreconstructed a-plane. Each dangling bond bears H, except at the reacting site. The site is two bonded surface atoms (Si and C), of which the first bears nothing and the second H. The step takes place at the first of those two atoms. What it costs to uncover a site isn't counted. In the equation, * marks a group on the surface.", "molecules": ["chlorosilylene"], "series": [{"series": "addition to dangling bonds, as the face changes (reaction: SiHCl(g) → SiHCl*; crystal: 4H-SiC; cover of the other sites: H; other atom's group: H)", "what_changes": "the face", "here": "(11-20), at a bare Si atom"}, {"series": "addition to dangling bonds, as the reaction changes (crystal: 4H-SiC; face: (11-20); cover of the other sites: H; other atom's group: H; at a bare Si atom)", "what_changes": "the reaction", "here": "SiHCl(g) → SiHCl*"}], "method": {"slab": "The slab has 5 atomic layers, and was built at the bulk's r²SCAN+rVV10 lattice constants. Its lowest layer is held, as is the underside's ending of H. The top's reconstruction and cover were chosen, and weren't tested against others. For this record DFT relaxed all but the 32 held atoms of the slab's 111 (Si₄₀C₄₀H₃₁), in a periodic cell of 10.65 by 10.07 Å at 90° (1.07 nm²) that is 25 Å high.", "dft": "Plane-wave PAW DFT in our DFT code, with a cutoff of 510 eV (around which the plane waves fade out), a 2×2 mesh of k-points shifted from Γ by 0.5 and 0.5 of a step, Gaussian smearing of 0.02 eV and a dipole correction. Each gas is one molecule in a box, at the same cutoff. Structures were converged on r²SCAN+rVV10's own forces, to 0.03 eV/Å unless a doubt says otherwise, by our optimiser, in which a learned potential only chooses the next point. Each energy is then a single point with a search for lower electronic states, magnetic ones included. The values in HSE06-D3(BJ), rev-vdW-DF2, RPBE and ωB97M-V are such single points on r²SCAN+rVV10's structures, and not those methods' own minima or saddles. RPBE has no dispersion term, so can put a state that dispersion binds, as it does a large adsorbed molecule, far too high.", "search": "Paths were searched with the potential PET-MAD (PET-MAD-S 1.6, learned from r²SCAN without spin), with D3(BJ) added. From 1 choice of reacting atoms it relaxed 80 poses with the bonds half made, tried to climb from 16 of them to saddles, and drove the bonds from 10 other starts, and found 10 paths, repeats included. One of the lowest paths was then tried in DFT. A lower path, or another reaction altogether, may exist. Any barrier between the gas and the path's start wasn't searched for in DFT.", "clusters": "A value “on a cluster” is the slab's in ωB97M-V, plus the named method's less ωB97M-V's on C3H10ClSi2, which is cut from each structure around the reacting atoms, with H on its 7 cut bonds. A gas is its own cluster. Those runs are our DFT code's, all-electron and scalar-relativistic, with the functionals in x2c-TZVPPall with added diffuse functions, and with no counterpoise correction. CCSD(T) is on restricted Hartree–Fock orbitals, with a frozen core and frozen natural orbitals, in x2c-TZVPPall, and MP2 adds the step to x2c-QZVPPall with diffuse functions, without extrapolating. Whatever the cluster leaves out, such as most of a molecule's binding by dispersion, stays the hybrid's. As a test of the cut, the change from r²SCAN+rVV10 to ωB97M-V in the reaction energy differs by 0.07 eV between cluster and slab, or 3% of that value.", "zero_point_terms": "They are harmonic, from the vibrations of 10 atoms at and around the reacting bonds, with all the others held. Each is for r²SCAN+rVV10's own states, and needn't suit a method whose value is between others."}, "known_errors": ["This sort of step missed our check against measurements. Against the measured activation energy of acetylene's sticking on Si(001), with zero-point terms added and the lowest of our mechanisms, r²SCAN+rVV10 was 0.50 eV too low (311% of its size). On the same structures the error was 0.48 eV (302%) in HSE06-D3(BJ), 0.41 eV (255%) in rev-vdW-DF2, 0.01 eV (6%) in RPBE. An apparent activation energy of sticking is only a rough measure of the saddle's energy from the gas.", "In 94 random steps of this kind, a second search with two to four times the tries found a path more than 0.1 eV lower, or one with no barrier, in 6, where barriers averaged 1.0 eV. Six slower ones hadn't ended, and neither search can find a mechanism that wasn't among its routes.", "On our structures, mostly of non-metals, VASP's single points repeated 133 of r²SCAN+rVV10's barriers to 0.008 eV on average (1% of their mean size), and 159 reaction energies to 0.012 eV (1%). A finer k-mesh moved such values by under 0.01 eV on average (under 1%), and by 0.17 eV at most.", "Energies are electronic ones, extrapolated to no smearing, with no zero-point, thermal or entropy terms and no spin–orbit coupling. They hold for this slab and coverage, and the slab's size wasn't varied for this case."], "reacting_bonds": {"site_and_mechanism": "one Si atom bonds to the bare site", "bonds_to_form": ["Si112–Si9"]}, "outcome": "No barrier was found along this path. DFT followed it downhill to the reacted state. It starts 0.40 eV below the reactants apart, with the gas's nearest atom 3.4 Å from one of the surface's.", "values": [{"quantity": "barrier from the path's start to its end", "definition": "No saddle was found, in r²SCAN+rVV10. The other methods didn't test that.", "eV": {"r²SCAN+rVV10": 0.0}}, {"quantity": "reaction energy", "definition": "The energy of the path's end less that of the reactants apart. It's negative where the step releases energy. The product is the minimum in which this path ends, and may not be the lowest.", "eV": {"r²SCAN+rVV10": -2.39, "CCSD(T) on a cluster": -2.22, "HSE06-D3(BJ)": -2.6, "rev-vdW-DF2": -2.13, "RPBE": -1.56, "ωB97M-V": -2.18}, "agreement": "The slab's 4 methods with dispersion agree on the sign, and span 0.47 eV, or 20% of r²SCAN+rVV10's value. RPBE, without dispersion, has the same sign as r²SCAN+rVV10.", "zero_point_term_to_add_eV": {"r²SCAN+rVV10": 0.09}}], "states": {"about": "All of these are r²SCAN+rVV10's, unless a key names another method. An atom's number is its place in the cell, and a bonded neighbour is any atom within about 1.3 times the sum of the covalent radii, which at a saddle can be a mere contact. Energies count from the surface before the step, with any arriving gas far away. Stiff vibrations are the harmonic ones above 1300 cm⁻¹, of the atoms around the reacting bonds alone. Atoms' moments are Hirshfeld's. A slab's gap and edges are those of the whole thin slab at its k-points, surface states and underside included, so they aren't the material's own. Those points omit Γ, so they can overstate even the slab's gap, and serve only to compare states. Where a molecule has no bound empty level, its LUMO is a state of its box. The dipole is the whole cell's, and is positive where its positive end is on top.", "in_order": [{"state": "the surface before the step", "is": "a minimum", "stiff_vibrations_per_cm": [3029, 3034], "bonded_neighbours_Å": {"Si9": "C8 1.87, C11 1.88, C23 1.88"}, "bader_charges_e": {"Si9": 2.15}, "moments_muB": {"cell": 1.0, "Si9": 0.6}, "gap_eV": {"r²SCAN+rVV10": 1.9, "HSE06-D3(BJ)": 2.34}, "band_edges_from_the_vacuum_eV": {"r²SCAN+rVV10": {"highest_filled": -4.56, "lowest_empty": -2.66}, "HSE06-D3(BJ)": {"highest_filled": -4.84, "lowest_empty": -2.5}}, "dipole_e_Å": -0.01}, {"state": "the arriving gas", "is": "a molecule of SiHCl", "stiff_vibrations_per_cm": [2000], "bonded_neighbours_Å": {"Si112": "H114 1.53, Cl113 2.08"}, "bader_charges_e": {"Si112": 1.45}, "homo_lumo_gap_eV": {"r²SCAN+rVV10": 2.43, "HSE06-D3(BJ)": 3.25}}, {"state": "the path's start", "is": "no minimum, but the point from which DFT's free relaxation began, as the potential's search placed it", "energy_eV": -0.4, "lengths_Å": {"Si112–Si9": 3.77}}, {"state": "the path's end", "is": "a minimum", "energy_eV": -2.39, "lengths_Å": {"Si112–Si9": 2.37}, "stiff_vibrations_per_cm": [2148, 3019, 3030], "bonded_neighbours_Å": {"Si9": "C8 1.87, C11 1.88, C23 1.88, Si112 2.37", "Si112": "H114 1.49, Cl113 2.08, Si9 2.37"}, "bader_charges_e": {"Si9": 2.4, "Si112": 1.19, "sum over the atoms from the gas": -0.26}, "moments_muB": {"cell": 1.0, "Si112": 0.63}, "gap_eV": {"r²SCAN+rVV10": 1.93, "HSE06-D3(BJ)": 2.37}, "dipole_e_Å": -0.22}]}, "structures": {"about": "Positions in Å of the reacting groups and the atoms that hold them, with the vacuum along +z. The slab is periodic in its plane, so two bonded atoms may be printed a cell apart. The minima and saddles are r²SCAN+rVV10's.", "the path's start": "C8 6.20 4.39 13.34; Si9 4.47 5.07 13.36; C11 4.45 6.94 13.33; C23 3.55 4.41 11.84; Si112 4.55 5.67 17.08; Cl113 6.21 4.93 18.11; H114 3.54 5.30 18.17", "the path's end": "C8 6.20 4.39 13.31; Si9 4.45 5.06 13.35; C11 4.46 6.94 13.31; C23 3.55 4.40 11.83; Si112 3.57 4.64 15.51; Cl113 4.83 5.73 16.76; H114 3.55 3.26 16.07"}, "run_times": ["relaxations with the learned potential PET-MAD and D3(BJ) (111 atoms): 22 s on 8 vCPUs (Intel Xeon).", "search for the step's paths with the learned potential PET-MAD and D3(BJ) (114 atoms): 533 s on 16 vCPUs (AMD EPYC).", "r²SCAN+rVV10 relaxation in our DFT code, with the learned potential PET-MAD choosing the steps (111 atoms): 110 s on 16 vCPUs (AMD EPYC).", "r²SCAN+rVV10 single point in our DFT code, with a search for lower electronic states, 3 runs (111 to 114 atoms): 77 to 468 s each on 16 vCPUs (AMD EPYC, Intel Xeon).", "r²SCAN+rVV10 relaxation of a molecule in our DFT code, with the learned potential PET-MAD choosing the steps (3 atoms): 22 s on 8 vCPUs (Intel Xeon).", "r²SCAN+rVV10 single point of a molecule in our DFT code, with a search for lower electronic states (3 atoms): 26 s on 8 vCPUs (AMD EPYC).", "r²SCAN+rVV10 search for saddles and their ends in our DFT code, with the learned potential PET-MAD choosing the steps (114 atoms): 509 s on 16 vCPUs (AMD EPYC).", "rev-vdW-DF2 single point of a molecule in our DFT code, with a search for lower electronic states (3 atoms): 26 s on 8 vCPUs (AMD EPYC).", "RPBE single point of a molecule in our DFT code, with a search for lower electronic states (3 atoms): 14 s on 8 vCPUs (AMD EPYC).", "HSE06-D3(BJ) single point of a molecule in our DFT code, with a search for lower electronic states (3 atoms): 21 s on 8 vCPUs (AMD EPYC).", "ωB97M-V single point of a molecule in our DFT code, with a search for lower electronic states (3 atoms): 48 s on 8 vCPUs (AMD EPYC).", "rev-vdW-DF2 single point in our DFT code, with a search for lower electronic states, 2 runs (111 to 114 atoms): 49 to 87 s each on 16 vCPUs (AMD EPYC).", "RPBE single point in our DFT code, with a search for lower electronic states, 2 runs (111 to 114 atoms): 37 to 127 s each on 16 vCPUs (AMD EPYC, AMD EPYC 9755).", "HSE06-D3(BJ) single point in our DFT code, with a search for lower electronic states (111 atoms): 16 s on one H200.", "ωB97M-V single point in our DFT code, with a search for lower electronic states (111 atoms): 46 s on one H200.", "HSE06-D3(BJ) single point in our DFT code, with a search for lower electronic states (114 atoms): 771 s on 16 vCPUs (Intel Xeon).", "ωB97M-V single point in our DFT code, with a search for lower electronic states (114 atoms): 1,998 s on 16 vCPUs (AMD EPYC 9755).", "r²SCAN+rVV10 force constants by finite differences in our DFT code, 2 runs (111 to 114 atoms): 462 to 1,320 s each on 16 vCPUs (AMD EPYC, Intel Xeon).", "r²SCAN+rVV10 force constants by finite differences in our DFT code (3 atoms): 46 s on 8 vCPUs (AMD EPYC).", "single points of a molecule or a capped cluster in HSE06-D3(BJ), ωB97M-V, r²SCAN+rVV10, in a triple-zeta basis, in our DFT code, 3 runs (3 to 16 atoms): 5 to 51 s each on 8 vCPUs (AMD EPYC, Intel Xeon).", "CCSD(T) of a molecule or a capped cluster in a triple-zeta basis, with MP2 in a quadruple-zeta one, in our DFT code, 2 runs (3 to 13 atoms): 7 to 87 s each on 8 vCPUs (AMD EPYC).", "CCSD(T) of a molecule or a capped cluster in a triple-zeta basis, with MP2 in a quadruple-zeta one, in our DFT code (16 atoms): 87 s on 16 vCPUs (AMD EPYC)."]}